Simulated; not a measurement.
{"formula": "CoMnSe4", "space_group": "P2/m", "property": "magnetocrystalline anisotropy and orbital moments", "method": {"name": "r²SCAN with spin–orbit coupling, in the projected form, by second variation, summed by tetrahedra", "program": "dft", "known_error": "On 20 ferromagnetic metals in our tests, given their measured structures and orders, it had the measured easy direction for 16 and the anisotropy constant within a factor of two for 10, but another order can reverse its sign. r²SCAN has no unique form for spins that can tilt. On 60 random magnets with small cells, in the DFT code but with smearing, older PAW data and coarser k-meshes, the spin–orbit part in its multicollinear form, which we trust less, differed from the projected form's by a median of 21%, and had the other sign for 6. In the projected form, second variation came within 10% of self-consistent runs for 56 of the 58 of those that had both."}, "notes": ["The anisotropy field is 2K/M, the magnetic hardness is √(K/μ₀M²), and the bound on the energy product is for a coercivity as large as that field.", "The anisotropy is for 0 K, and includes the dipolar energy. We haven't tested the orbital moments against measurements.", "An element's sites are numbered as they come in the structure.", "The remaining notes are on the crystal's structure and ground state.", "Without a U, r²SCAN+rVV10 can turn an insulating sulfide or selenide with moments into a metal, as r²SCAN did GaV₄S₈ in our tests, though most such metals had no gap in HSE06 either.", "r²SCAN+rVV10 can give a metal moments that are too large, or that the real one lacks, and can choose the wrong order."], "structure": {"cell": {"a": 5.436, "b": 3.507, "c": 6.058, "beta": 90.32}, "sites": [["Co", "1a", 0, 0, 0], ["Mn", "1f", 0, 0.5, 0.5], ["Se", "2m", 0.2491, 0, 0.3247], ["Se", "2n", 0.2383, 0.5, 0.846]], "relaxed_in": "r²SCAN+rVV10", "starting_structure": "a calculated one from the Alexandria database"}, "values": {"anisotropy_constant_MJ_per_m3": 0.28, "anisotropy_energy_meV_per_magnetic_atom": 0.2, "easy_axis": "b", "hard_axis": "[1 0 0.04]", "direction_is_clear_of_the_k_point_error": true, "anisotropy_field_T": 2.7, "magnetic_hardness_parameter": 2.26, "bound_on_the_energy_product_kJ_per_m3": 14, "spin_magnetisation_T": 0.26, "orbital_moments_μB": {"spins along b": {"Co": 0.023, "Mn": 0.026, "Se1": 0.005, "Se2": 0.005}, "spins along [−0.04 0 1]": {"Co": 0.016, "Mn": 0.025, "Se1": 0.008, "Se2": 0.002}}}, "ground_state": {"method": "r²SCAN+rVV10", "program": "dft", "energy_above_hull_meV_per_atom": 45, "magnetic_order": "ferromagnetic"}, "notes_on_the_results": {"notes": ["Spin–orbit coupling is added to the collinear state by second variation. In r²SCAN the spin moments within atomic spheres are Co −0.07, Mn 3.16, Se1 −0.12, Se2 −0.10 μB.", "The easiest direction is b. Spins along [−0.04 0 1] cost 0.200 meV per magnetic atom more, and along [1 0 0.04], the hardest, 1.373. The barrier between the first two is K = 0.278 MJ/m³, to within about 0.096 from the k-points and how they are summed.", "In meV per magnetic atom, the energy along [−0.04 0 1] less that along b is made of +0.115 from spin–orbit coupling in second variation with smearing, +0.049 from removing the smearing and +0.036 from the dipolar fields between the atoms (without a sample's shape). Half the change in each element's spin–orbit energy is Co +0.009, Mn −0.014, Se +0.111. That splits what two elements cause together equally between them, and would add up to the first part if second order were exact.", "Orbital moments are means over a site's atoms, projected on orthogonalised (Löwdin) atomic orbitals, in second variation, and positive where parallel to the atom's spin.", "The dipolar part is summed over the spin density of the run without spin–orbit coupling. It leaves out each atom's field on itself, taking an atom to be all the points that lie nearest to it. With touching spheres as the atoms, it would be +0.037 meV per magnetic atom, in place of +0.036.", "In its projected form, r²SCAN sees the spin density only along the direction that is being tested, so a tilt of the spins away from that direction has no exchange field.", "The finest k-mesh has 10,206 points. The directions' energies are summed on it by tetrahedra, which have no smearing but converge more slowly with the k-mesh. The density, the spin and orbital moments and the elements' shares have a Gaussian smearing of 0.1 eV. The PAW data and the cutoff, of 561 eV, are the defaults of the DFT code."]}, "run_times": {"this_property": ["r²SCAN single point (6 atoms, 378 k-points, spin-polarised): 35 s on 4 vCPUs (Intel Xeon).", "NumPy and SciPy, dipolar sum over the spin density: 4 s on 4 vCPUs (Intel Xeon).", "r²SCAN single point with force-theorem magnetic anisotropy, continued from the converged state, 2 runs (6 atoms, 378 k-points, spin-polarised): 4.6 min (3,024-point k-mesh for the non-self-consistent bands) and 13 min (10,206-point k-mesh for the non-self-consistent bands) on 4 vCPUs (Intel Xeon).", "Together these used 73 vCPU-minutes."]}}